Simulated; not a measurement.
{"formula": "In2GaTe4", "space_group": "I-42m", "property": "Bader charges", "method": {"name": "r²SCAN+rVV10, with Bader's analysis of the density", "program": "our DFT code", "known_error": "In our tests on over 100 crystals, our DFT code's and VASP's mean charges of an element differed by 0.01 e in the median, and by about 0.3 e at most, in perchlorates, where our DFT code's match a calculation with all the electrons."}, "notes": ["A Bader charge is not an oxidation state: in a salt it's usually smaller, and in an alloy it also counts how the atoms share the space.", "Our own script averages the atoms' charges, and gives any maximum of the density on a bond between two like atoms of a non-metal or metalloid to those atoms.", "Electrons between the atoms, as in an electride, count as an atom's unless the density has a maximum there.", "The values leave out spin–orbit coupling."], "values": {"mean_charges_e": {"In": 0.72, "Ga": 0.69, "Te": -0.53}, "mean_basin_volumes_Å3": {"In": 25.2, "Ga": 18.4, "Te": 43.3}}, "structure": {"cell": {"a": 6.957, "c": 10}, "sites": [["In", "4d", 0, 0.5, 0.25], ["Ga", "2a", 0, 0, 0], ["Te", "8i", 0.2481, 0.2481, 0.0997]], "relaxed_in": "r²SCAN+rVV10", "starting_structure": "a calculated one from the Alexandria database"}, "ground_state": {"method": "r²SCAN+rVV10", "program": "our DFT code", "energy_above_hull_meV_per_atom": 100, "magnetic_order": "none"}, "run_times": {"this_property": ["Our DFT code, r²SCAN+rVV10 single point with Bader charges (7 atoms, 392 k-points): 37 s on 4 vCPUs (AMD EPYC)."]}}